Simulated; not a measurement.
{"material": "amorphous B₇₈N₂₂ at 2.094 g/cm³", "nominal_atomic_percent": {"B": 78.0, "N": 22.0}, "how_its_cells_were_made": "Learned potentials (NEPs) cooled 6 melts of about 100 atoms (starting temperature 3100 to 3300 K) at 6.8 to 28 K/ps, at the stated density. Of several coolings of each, the amorphous one of lowest energy was annealed by the learned potential PET-MAD. The amorphous ones were 5 from NEP89. VASP, in r²SCAN+rVV10 without spin, then relaxed each glass's atoms at 0 K. Springs hindered gas molecules from forming while it was hot. The density is an input. So fast a quench leaves far more dangling bonds than a real film has, and the composition may really crystallise or unmix.", "caution": "Some of these results are doubtful; see the notes after them.", "remarks": ["Some of these results are doubtful; see the notes after them."], "cell": "Number 2 of 5. One cell's values scatter about the glass's.", "atoms_in_the_cell": {"B": 78, "N": 22}, "structure": {"method": "A learned potential's quench, last relaxed in r²SCAN+rVV10 by our DFT code.", "cubic_cell_side_angstrom": 9.701, "positions_angstrom": {"B": [[4.56, 8.59, 0.66], [3.21, 6.05, 9.59], [4.25, 0.45, 3.98], [6.92, 6.07, 9.48], [2.82, 1.71, 2.47], [7.72, 3.4, 8.55], [6.46, 6.51, 4.86], [0.43, 8.76, 8.57], [3.32, 7.85, 9.45], [2.24, 8.32, 4.79], [5.56, 9.42, 5.83], [0.7, 8.53, 4.14], [8.98, 8.15, 0.3], [5.18, 5.69, 4.05], [4.68, 6.82, 7.26], [2.01, 6.7, 2.29], [6.46, 3.52, 6.12], [6.88, 1.41, 0.09], [4.87, 7.95, 8.62], [1.36, 6.84, 4.05], [3.32, 6.01, 6.56], [0.49, 9.24, 0.56], [7.4, 7.99, 7.34], [8.61, 9.29, 1.59], [9.35, 7.06, 4.52], [6.12, 7.59, 0.17], [9.46, 9.55, 3.18], [9.19, 4.84, 0.45], [0.44, 2.0, 3.22], [5.72, 4.81, 2.6], [9.7, 0.85, 1.72], [3.71, 3.84, 1.69], [2.55, 4.69, 7.41], [7.93, 2.81, 4.02], [8.75, 8.86, 4.71], [8.61, 8.82, 6.47], [2.25, 8.08, 3.22], [6.03, 2.45, 2.1], [9.09, 5.48, 5.31], [7.39, 0.77, 2.23], [1.85, 8.6, 9.55], [1.61, 6.15, 7.41], [1.64, 5.79, 0.75], [4.05, 5.25, 8.32], [0.53, 6.64, 6.07], [3.23, 5.54, 1.55], [5.62, 6.05, 8.4], [6.76, 4.85, 4.0], [0.3, 3.12, 5.45], [8.48, 5.0, 8.6], [1.84, 6.99, 8.94], [6.42, 8.89, 8.54], [7.54, 5.32, 2.36], [0.99, 8.43, 5.99], [2.43, 3.08, 6.91], [4.3, 1.58, 6.24], [5.69, 8.28, 7.03], [0.07, 5.21, 7.26], [7.46, 6.28, 7.94], [7.62, 7.62, 4.03], [5.47, 7.71, 1.92], [6.38, 6.18, 1.44], [6.37, 6.73, 6.61], [2.28, 1.77, 4.85], [0.84, 7.42, 0.7], [4.81, 0.32, 1.49], [8.04, 6.01, 4.06], [6.45, 1.5, 7.48], [2.14, 7.02, 5.84], [7.65, 7.72, 9.07], [5.94, 8.21, 3.55], [3.71, 7.21, 1.52], [4.46, 5.1, 5.45], [4.85, 6.19, 2.31], [8.34, 2.98, 1.48], [7.81, 9.1, 3.18], [1.29, 3.26, 1.24], [4.29, 3.79, 7.38]], "N": [[0.22, 8.97, 7.15], [5.15, 4.13, 6.24], [8.44, 4.45, 1.66], [1.82, 1.75, 3.5], [7.69, 2.6, 0.11], [9.3, 2.57, 4.29], [7.03, 3.59, 4.8], [7.45, 2.32, 2.65], [5.11, 3.53, 2.1], [2.67, 2.83, 1.51], [5.28, 9.23, 4.4], [6.05, 1.13, 1.37], [3.68, 2.45, 7.24], [1.57, 2.55, 5.86], [3.57, 1.19, 5.06], [6.98, 2.84, 7.39], [6.62, 0.65, 8.63], [3.93, 0.79, 2.59], [5.63, 1.08, 6.35], [0.15, 2.34, 1.71], [0.92, 4.5, 0.67], [9.52, 4.36, 6.03]]}}, "density": {"method": "It's an input.", "g_per_cm3": 2.09}, "pressure": {"method": "The static pressure at that density, in r²SCAN+rVV10 by our DFT code.", "known_error": "It was within 1.5 GPa of VASP's in 19 films. It depends on the quench, and isn't a prediction of a deposited film's stress.", "gpa": -4.1}, "thermal_conductivity": {"method": "Calculated by the harmonic theory of Allen and Feldman, in r²SCAN+rVV10 without spin, by our plane-wave PAW DFT code. That relaxed the cell's atoms again at its volume, to 0.003 eV/Å, and found its force constants by perturbation theory, at 500 eV and the k-point (¼, ¼, ¼). They were interpolated to 4×4×4 wavevectors. The long-ranged forces of the Born charges are left out in this cell, and the levels there are smeared by 0.05 eV. A mode's diffusivity sums its couplings to the others by the heat flux, and we gave that sum's delta function a Gaussian's standard deviation of 2.2 meV, which is four spacings of the lower half of the modes. The modes have Bose–Einstein statistics, and the structure is frozen at every temperature. Anharmonicity, the long free paths of sound waves, any electrons' heat and a film's interfaces are left out.", "known_error": "It failed its check, and can read far too low. For 17 films of silicon nitride, silicon and carbon at room temperature, it gave a median 0.7 of the measured value, and 0.4 to 1.0 for eight in ten. It told them apart no better than one constant does. Hydrogenated silicon came out at a third of the measured value, and a bulk diamond-like carbon at under a tenth. Three carbon films read 0.8 to 1.5 at room temperature, and 0.4 to 0.9 at 100 K.", "cautions": ["Some of these results are doubtful; see the notes after them."], "at_300_k_w_per_m_k": 1.32, "along_x_y_and_z_at_300_k_w_per_m_k": [1.4, 1.16, 1.39], "by_temperature_w_per_m_k": {"100 K": 0.392, "150 K": 0.676, "200 K": 0.934, "250 K": 1.15, "300 K": 1.32, "400 K": 1.56, "500 K": 1.71, "600 K": 1.8}, "notes_on_the_results": {"cautions": ["In this cell, halving or doubling the Gaussian changes the value at 100 K by 22%.", "Its response to a field was very uneven, or off by over 10% by the program's estimate, so it was run again without the field."]}}, "notes_on_the_results": {"caution": ["Some or all of this glass's cells have partly unmixed, into domains about as wide as a cell. So the values can depend on the cell's size, and needn't be a uniform glass's."], "remarks": ["1 of the 6 melts ended with crystallites or stacked layers, and is left out."]}, "run_times": ["r²SCAN+rVV10 relaxation, perturbation theory with a field and Allen–Feldman sums in our DFT code (100 atoms): 292 s on 16 vCPUs (AMD EPYC).", "r²SCAN+rVV10 relaxation, perturbation theory and Allen–Feldman sums in our DFT code (100 atoms): 328 s on 16 vCPUs (AMD EPYC)."]}